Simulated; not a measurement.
{"formula": "Rh2CuB", "space_group": "Cmcm", "property": "electric field gradients and quadrupole couplings", "method": {"name": "r²SCAN", "program": "dft", "known_error": "In our tests on 74 crystals, 83 quadrupole couplings of various elements lay typically 10% from the measured ones, and within 25% four times in five, though small ones can be far off."}, "notes": ["The gradients are for atoms at rest. Vzz is the tensor's principal value of largest size. A coupling is the size of eQVzz/h, for the isotope's tabulated quadrupole moment Q (Stone, IAEA, INDC(NDS)-0833, 2021)."], "caution": "Some of these results are doubtful; see the notes after them.", "values": {"sites": {"Rh": {"Vzz_1e21_V_per_m2": -2.75, "asymmetry": 0.4}, "Cu": {"Vzz_1e21_V_per_m2": -0.56, "asymmetry": 0.51, "Vzz_axis": "along c", "isotope": "63Cu", "quadrupole_coupling_size_MHz": 2.96, "highest_NQR_line_MHz": 1.54}, "B": {"Vzz_1e21_V_per_m2": -0.34, "asymmetry": 0.3, "isotope": "11B", "quadrupole_coupling_size_MHz": 0.33, "highest_NQR_line_MHz": 0.168}}}, "structure": {"cell": {"a": 2.871, "b": 11.455, "c": 5.616}, "sites": [["Rh", "8f", 0, 0.1476, 0.0053], ["Cu", "4c", 0, 0.4991, 0.25], ["B", "4c", 0, 0.2919, 0.25]], "relaxed_in": "r²SCAN", "starting_structure": "a calculated one from the Alexandria database"}, "ground_state": {"method": "r²SCAN", "program": "dft", "energy_above_hull_meV_per_atom": 0, "magnetic_order": "none"}, "notes_on_the_results": {"notes": ["By Löwdin's projections, Cu's d orbitals hold 9.71 electrons, and dxy + dx²−y² − (dxz + dyz)/2 − dz² is −0.01, with z along the axis of Vzz. These counts move charge from anions to cations, so they compare only between sites with like neighbours, and to about 0.03 electron. A positive imbalance makes Vzz more positive, but uneven p orbitals, which aren't counted, often outweigh it.", "At Rh and B, a coarser mesh of k-points may change the gradient by up to a quarter, or by 0.04 × 10²¹ V/m² where it is small."]}, "run_times": {"this_property": ["r²SCAN single point with electric field gradients, 2 runs (8 atoms): 15 s (2,160 k-points) and 26 s (4,752 k-points) on 16 vCPUs (AMD EPYC).", "r²SCAN single point (8 atoms, 1,120 k-points): 39 s on 4 vCPUs (AMD EPYC).", "Together these used 14 vCPU-minutes."]}}